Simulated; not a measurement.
{"formula": "KSrFeAmO6", "space_group": "F-43m", "property": "relaxed structure and formation energy", "method": {"name": "r²SCAN+U (U = 2.5 eV on Fe)", "program": "dft", "known_error": "On oxides and halides with a U in our tests, it missed measured formation enthalpies by 0.03 eV per atom and volumes by 1% on average."}, "notes": ["DFT took every step of the relaxation. No distortion of lower symmetry was looked for, except any that an order of spins or orbitals brings, so the crystal may be unstable against one.", "The values with spin–orbit coupling rest on a further run, with no atom moved and the spins started along c. All the others leave it out. With Pa to Cm we haven't tested the coupling's effect on the formation energy against measurement, and it can differ much between functionals and between programs.", "The hull is built from a list of measured and predicted phases of these elements, in the same method. Most of those were relaxed by a learned potential and then loosely by DFT, which in a few left the potential's cell as it was.", "The energies of the metals with a U, and of O₂, F₂ and Cl₂, each have a shift that is fitted to measured formation enthalpies.", "The density takes Am's mass number as 243.", "Our list of phases has no other structure of this formula, so none was compared.", "Nearly all the compounds of Am from which the hull is built are copies of like elements' compounds, so a missing competing phase is likelier than usual.", "A partly filled 5f shell has several states in r²SCAN, and a calculation can end in one that is up to 0.1 eV per atom above the lowest, with another gap and another ranking of the magnetic orders. In our tests against measurement, r²SCAN bound trivalent americium too weakly, by about 0.8 eV for each Am atom, and tetravalent by 0.4. So it can make americium divalent where it really isn't.", "The moments on americium are the spins alone, without the orbital moment. In trivalent americium, the usual kind, the orbital moment cancels the spin, so americium may really have no moment.", "Americium has no stable isotope, so this crystal is radioactive.", "r²SCAN+U can choose the wrong magnetic order, or give one to a crystal that really has none."], "caution": "Some of these results are doubtful; see the notes after them.", "values": {"formation_energy_eV_per_atom": -2.331, "energy_above_hull_meV_per_atom": 45, "band_gap_eV": 0.41, "gap_is_direct": false, "least_direct_gap_eV": 0.57, "density_g_per_cm3": 6.49, "volume_Å3_per_atom": 13.34, "magnetic_order": "ferromagnetic", "kind_of_order_is_decided_in_this_method": true, "net_moment_μB_per_formula_unit": 8.0, "formation_energy_with_spin_orbit_eV_per_atom": -2.405, "band_gap_with_spin_orbit_eV": 0.35, "dimensions_of_bonding": 3, "is_polar": false, "nearest_neighbours_Å": {"Fe–O": 1.99, "Am–O": 2.07, "K–O": 2.87, "Sr–O": 2.87}, "neighbours": {"K": "12 O at 2.87 Å [KO₁₂ cuboctahedron]", "Sr": "12 O at 2.87 Å [SrO₁₂ cuboctahedron]", "Fe": "6 O at 1.99 Å [FeO₆ octahedron]", "Am": "6 O at 2.07 Å [AmO₆ octahedron]", "O": "1 Fe at 1.99 Å, 1 Am at 2.07 Å, 2 K at 2.87 Å and 2 Sr at 2.87 Å"}, "shortest_distances_of_other_pairs_Å": {"K–Fe": 3.51, "K–Am": 3.51, "Sr–Fe": 3.51, "Sr–Am": 3.51}, "lowest_mixture_of_other_formulas": [{"formula": "SrFeO3", "space_group": "Pm-3m", "share_of_atoms": 0.5, "formation_energy_eV_per_atom": -2.236, "structure_is_from": "the Materials Project"}, {"formula": "K2AmO4", "space_group": "Pbam", "share_of_atoms": 0.35, "formation_energy_eV_per_atom": -2.228, "structure_is_by_analogy": true}, {"formula": "AmO2", "space_group": "Fm-3m", "share_of_atoms": 0.15, "formation_energy_eV_per_atom": -3.191}], "energy_above_that_mixture_meV_per_atom": 45}, "structure": {"cell": {"a": 8.112}, "sites": [["K", "4a", 0, 0, 0], ["Sr", "4b", 0.5, 0.5, 0.5], ["Fe", "4c", 0.25, 0.25, 0.25], ["Am", "4d", 0.75, 0.75, 0.75], ["O", "24g", 0.0051, 0.25, 0.25]], "relaxed_in": "r²SCAN+U (U = 2.5 eV on Fe)", "before_relaxation": {"source": "a guess, made by putting other elements into another crystal's structure, with its cell estimated from like compounds, by learned potentials and a fit to DFT's volumes", "space_group": "F-43m", "cell": {"a": 8.253}, "sites": [["K", "4a", 0, 0, 0], ["Sr", "4b", 0.5, 0.5, 0.5], ["Fe", "4c", 0.25, 0.25, 0.25], ["Am", "4d", 0.75, 0.75, 0.75], ["O", "24g", 0.0245, 0.25, 0.25]]}}, "notes_on_the_results": {"notes": ["Through its 12 O, Sr shares faces with 4 Fe and 4 Am, and corners with 12 Sr. Through its 6 O, Fe shares faces with 4 Sr, and corners with 6 Am. Through its 6 O, Am shares faces with 4 Sr, and corners with 6 Fe. That count leaves out K.", "The formation energy is relative to bcc K, fcc Sr (ferromagnetic in r²SCAN, unlike the real metal; the moments lower that metal by about 8 meV per Sr atom), Fe's fitted energy, distorted double hcp Am (antiferromagnetic in r²SCAN, unlike the real metal) and O₂'s fitted energy.", "The relaxed crystal is itself among the listed phases, one built by analogy with a form of KSrEuFeO₆.", "A distortion to a lower symmetry strains the crystal by up to 0.4% and shifts atoms by up to 0.06 Å, which is averaged out in the structure that is given. Before that averaging, Am has 6 O (4 at 2.04 and 2 at 2.14 Å); Fe has 6 O (2 at 1.94 and 4 at 2.01 Å).", "Occupations of the d shells' natural orbitals, out of 1 for each spin, with U = 2.5 eV on Fe: Fe, majority 1.00, 0.99 × 2, 0.96, 0.95 and minority 0.29, 0.26, 0.11 × 2, 0.09.", "The electrons with a U may settle in several states, and this is the lowest that a search found in this cell.", "The band gap is indirect, from a point near k = (0.4, 0.4, 0) to X. Both edges of the gap belong to the majority spin. The least direct gap within one spin lies at W. r²SCAN puts the filled 5f levels of americium too high and the empty ones too low, so the real gap may be much wider than r²SCAN's, as it was by 1.5 to 2 eV in our tests of three dioxides. Here k is in the reciprocal axes of the conventional cell.", "Spin–orbit coupling changes the gap by at most a third, and on average narrows the direct gaps by under a third of the least one, so the bands are taken not to be inverted by it."]}, "run_times": {"relaxation_and_ground_state": ["r²SCAN+U single point, 37 runs (spin-polarised): from 18 s (10 atoms, 5×5×5 k-mesh, light settings) to 96 s (10 atoms, 7×7×7 k-mesh) on 4 vCPUs (Intel Xeon), summing to 23 min.", "r²SCAN+U single point, 21 runs (spin-polarised): from 14 s (10 atoms, 108 k-points, light settings) to 2.0 min (40 atoms, 128 k-points) on 16 vCPUs, summing to 14 min.", "r²SCAN+U search for the lowest filling of the orbitals, 3 runs (10 atoms, 16 k-points, spin-polarised, light settings): 11 s to 1.9 min each on 4 vCPUs (Intel Xeon), summing to 3.0 min.", "r²SCAN+U relaxation, 5 runs (spin-polarised): from 2.1 min (10 atoms, 7×7×7 k-mesh, 8 steps) to 4.7 min (40 atoms, 32 k-points, 8 steps) on 16 vCPUs, summing to 15 min.", "r²SCAN+U relaxation (10 atoms, 5×5×5 k-mesh, spin-polarised, 10 steps): 4.0 min on 4 vCPUs (Intel Xeon).", "r²SCAN+U single point with band energies (10 atoms, 7×7×7 k-mesh, bands at 109 k-points, spin-polarised): 36 s on 16 vCPUs (Intel Xeon).", "r²SCAN+U single point with band energies, 2 runs (10 atoms, spin-polarised): 43 s (5×5×5 k-mesh, bands at 17 k-points) and 84 s (7×7×7 k-mesh, bands at 27 k-points) on 4 vCPUs (Intel Xeon).", "r²SCAN+U+SOC single point with band energies, 2 runs (10 atoms, 5×5×5 k-mesh): 96 s (bands at 17 k-points) and 4.6 min (with a search for the band edges over many further k-points) on 16 vCPUs (Intel Xeon).", "Together these used 12 vCPU-hours."]}}